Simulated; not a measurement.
{"formula": "Ta4AuZnC2", "space_group": "P-6m2", "property": "electric field gradients and quadrupole couplings", "method": {"name": "r²SCAN", "program": "dft", "known_error": "These runs use's own PAW data, which differ from the ground state's."}, "notes": ["The gradients are for atoms at rest. Vzz is the tensor's principal value of largest size. A coupling is the size of eQVzz/h, for the isotope's tabulated quadrupole moment Q (Stone, IAEA, INDC(NDS)-0833, 2021). A site's number counts its element's sites in the structure's order.", "Spin–orbit coupling is left out, which can move the gradients at and beside Ta and Au. In our tests it moved some heavy elements' by next to nothing, and Bi's in Bi₂Se₃ by over half."], "caution": "Some of these results are doubtful; see the notes after them.", "structure": {"cell": {"a": 3.124, "c": 13.7}, "sites": [["Ta", "2g", 0, 0, 0.3406], ["Ta", "2h", "1/3", "2/3", 0.1644], ["Au", "1a", 0, 0, 0], ["Zn", "1d", "1/3", "2/3", 0.5], ["C", "2i", "2/3", "1/3", 0.2527]], "relaxed_in": "r²SCAN", "starting_structure": "a calculated one from the Open Quantum Materials Database"}, "values": {"sites": {"Ta1": {"Vzz_1e21_V_per_m2": 7.78, "asymmetry": 0.0, "isotope": "181Ta", "quadrupole_coupling_size_MHz": 597, "highest_NQR_line_MHz": 128}, "Ta2": {"Vzz_1e21_V_per_m2": 6.46, "asymmetry": 0.0, "isotope": "181Ta", "quadrupole_coupling_size_MHz": 496, "highest_NQR_line_MHz": 106}, "Au": {"Vzz_1e21_V_per_m2": -41.5, "asymmetry": 0.0, "Vzz_axis": "along c", "isotope": "197Au", "quadrupole_coupling_size_MHz": 548, "highest_NQR_line_MHz": 274}, "Zn": {"Vzz_1e21_V_per_m2": -8.6, "asymmetry": 0.0, "isotope": "67Zn", "quadrupole_coupling_size_MHz": 25.4, "highest_NQR_line_MHz": 7.61}, "C": {"Vzz_1e21_V_per_m2": 0.14, "asymmetry": 0.0}}}, "ground_state": {"method": "r²SCAN", "program": "dft", "energy_above_hull_meV_per_atom": 114, "magnetic_order": "none"}, "notes_on_the_results": {"notes": ["By Löwdin's projections in the DFT code, Au's d orbitals hold 9.53 electrons, and dxy + dx²−y² − (dxz + dyz)/2 − dz² is +0.10, with z along the axis of Vzz. These counts move charge from anions to cations, so they compare only between sites with like neighbours, and to about 0.03 electron. A positive imbalance makes Vzz more positive, but uneven p orbitals, which aren't counted, often outweigh it.", "The gradient at Au is less sure than the known error says. Those of linear gold(I) were 11 to 38% too small, and those of square-planar gold(III) up to 1.9 mm/s off, most of all where the measured one is near zero.", "At Ta1, Ta2, Zn and C, a coarser mesh of k-points may change the gradient by up to a quarter, or by 0.04 × 10²¹ V/m² where it is small."]}, "run_times": {"this_property": ["r²SCAN single point with electric field gradients (8 atoms, 4,056 k-points): 3.7 min on 4 vCPUs (Intel Xeon).", "r²SCAN single point with electric field gradients on a coarser k-mesh as a check (8 atoms, 2,000 k-points): 36 s on 4 vCPUs (Intel Xeon).", "r²SCAN single point (8 atoms, 1,024 k-points): 17 s on 4 vCPUs (AMD EPYC).", "Together these used 18 vCPU-minutes."]}}